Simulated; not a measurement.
{"formula": "ScNbO4", "space_group": "P2/c", "property": "band gap's change with temperature", "method": {"name": "the non-adiabatic theory of Allen, Heine and Cardona, with r²SCAN's electrons and harmonic phonons from displaced atoms in a supercell", "program": "VASP 6.6.1, with our DFT code for the Born charges and the electronic permittivity; UPET 0.3.1 for the learned potentials; phonopy 4.13.0 to test the phonons; and our own scripts for the force constants, the longest polar waves and Fröhlich's estimate", "known_error": "In our tests on tetrahedral group IV, III–V and II–VI semiconductors, 12 slopes near 300 K were typically 12% off measurement, mostly too gentle, and 15 zero-point shifts 40% off (most against the values in Miglio et al., arXiv:2011.12765), mostly too large in size, but other crystals may err far more: in LiH the method missed nearly all of the gap's measured fall from 0 to 300 K."}, "notes": ["The phonons were calculated in one supercell, of 48 atoms and with one wave vector for its electrons, and interpolated to a mesh of 16×14×16, with a correction for longer polar waves.", "A broadening of the levels by 20 meV leaves the polar phonons' part of the slope unsure by about 20%, and usually too steep.", "Each shift, and each change of the cell, is from the static crystal, whose atoms are at rest. A band edge's shift is positive upward in energy. The edges' wave vectors are the ground state's, and a real or warm crystal may order its valleys otherwise. Excitons, spin–orbit coupling and the phonons' anharmonicity are left out.", "Fröhlich's binding, αħω, is what the field of the polar phonons alone would give a carrier at its band edge, and is only for comparison. Its mass is the square of the mean of √m over directions and over the edge's bands, a polar phonon's energy from the edge.", "A band edge's k is in the reciprocal vectors of the cell that is given.", "The remaining notes are on the crystal's structure and ground state.", "In a wide-gap oxide of Ti, V, Nb, Ta, Mo or W, the gap in r²SCAN is typically 0 to 15% below the measured edge of absorption, by our tests."], "caution": "Some of these results are doubtful; see the notes after them.", "structure": {"cell": {"a": 4.822, "b": 5.688, "c": 5.092, "beta": 91.07}, "sites": [["Sc", "2e", 0, 0.1824, 0.25], ["Nb", "2f", 0.5, 0.6839, 0.25], ["O", "4g", 0.2361, 0.1144, 0.5927], ["O", "4g", 0.2815, 0.3938, 0.0622]], "relaxed_in": "r²SCAN", "starting_structure": "a calculated one from the Materials Project"}, "values": {"slope_at_300_K_meV_per_K": null, "zero_point_shift_meV": null, "shift_at_300_K_meV": null}, "measured": ["The measured band gap is 4.8 eV, from a fit that includes the exciton, at room temperature, by diffuse reflectance, on a powder, taken here to be of the form with space group P2/c (Garg et al., The Journal of Physical Chemistry Letters, 2023).", "A measured gap includes the effects of vibrations and of spin–orbit coupling, which usually narrow it, and an optical one is lower again by the exciton's binding. Where the gap is indirect, a value that isn't said to be direct or indirect may be the lowest direct gap."], "ground_state": {"method": "r²SCAN", "program": "our DFT code", "energy_above_hull_meV_per_atom": 0, "band_gap_eV": 3.99, "magnetic_order": "none"}, "notes_on_the_results": {"notes": ["No value is given.", "In r²SCAN a phonon branch is imaginary or nearly so between the wave vectors that were calculated.", "Either the crystal is close to a distortion or the interpolation fails, and harmonic averages can't be trusted.", "The run's numbers follow all the same, and may be far off.", "At a fixed lattice, zero-point motion moves the valence edge (at a point near k = (0.07, 0, −0.35)) by +312 meV and the conduction edge (at Γ) by −267, and so the gap by −579.", "At 300 K these are +379, −297 and −676 meV.", "For comparison, the long-range field of polar phonons alone would bind a hole by 302 meV (α = 3.5, with ⟨√m⟩² = 3 electron masses), and an electron by 254 meV (α = 2.9, with ⟨√m⟩² = 2.1 electron masses).", "That is Fröhlich's αħω, with ε∞ = 5.0, ε₀ = 24.2 and a mean polar phonon of 86 meV.", "The phonons' mean energy is 47 meV.", "The atoms' root mean square displacements along one axis at 0 and 300 K are, in pm: O 5.5 and 8.5; Sc 4.3 and 8.0; Nb 3.4 and 7.3.", "The crystal distorts, or has imaginary modes at rest or under a slight strain, in the learned potential PET-OMAD, which relaxes the structure in place of DFT.", "The thermal expansion is left out, since in the learned potential PET-MAD, which relaxes the structure in place of DFT, the crystal's phonons, averaged over its pulls and pushes, have an imaginary mode of 66i cm⁻¹.", "It may be unstable, or turn so under a slight strain, but a potential can also invent such a mode.", "Without the expansion there are no totals.", "At a fixed lattice, the gap changes by −0.650 meV/K near 300 K.", "None of these shifts is settled.", "Halving that mesh moves the shifts at 0 and 300 K by 1 and 0 meV, and the slope by 0.00 meV/K.", "Another valley lies close to the valence edge, and may shift differently.", "The valence edge's shift was taken 0.08 Å⁻¹ from it, at the nearest point that the sums' meshes hold, which makes it less sure.", "Some phonons come out imaginary or next to zero from the interpolation, and the imaginary ones are left out.", "In VASP's runs for the vibrations, the gap between the wave vectors of the ground state's edges is 3.99 eV before any shift."]}, "run_times": {"this_property": ["Our DFT code, r²SCAN single point (12 atoms, 72 k-points): 8 s on 4 vCPUs (Intel Xeon).", "Our DFT code, r²SCAN DFPT permittivity and Born charges with their ground state (12 atoms, 72 k-points, 288-point k-mesh for the field's response in a reduced basis): 62 s on 16 vCPUs (AMD EPYC).", "The learned potential PET-OMAD, relaxation, and quasi-harmonic phonons in supercells (12-atom unit cell): 2.4 min on 4 vCPUs (AMD EPYC).", "The learned potential PET-MAD, relaxation, and quasi-harmonic phonons in supercells (12-atom unit cell): 2.9 min on 4 vCPUs (Intel Xeon).", "Our DFT code, r²SCAN single point with band energies, 6 runs (12 atoms, 72 k-points): from 4 s (bands at 30 k-points) to 8 s (bands at 40 k-points) on 4 vCPUs (AMD EPYC), summing to 34 s."]}}